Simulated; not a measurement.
{"formula": "Ag3AsS4", "space_group": "P-43n", "property": "relaxed structure and formation energy", "method": {"name": "r²SCAN", "program": "dft", "known_error": "On compounds other than oxides and halides in our tests, it missed measured formation enthalpies by 0.06 eV per atom and volumes by 1.6% on average. Its competing phases and elements may have used one too. Put on one zero, their energies agreed within 0.13 meV per atom in nine of ten, but about one magnetic run in fifty ended in another state."}, "notes": ["A learned potential took the relaxation's first steps, and DFT finished it. No distortion of lower symmetry was looked for, except any that an order of spins or orbitals brings, so the crystal may be unstable against one.", "The hull is built from a list of measured and predicted phases of these elements, in the same method. Most of those were relaxed by a learned potential and then loosely by DFT, which in a few left the potential's cell as it was.", "In our tests the cohesive energies of 22 transition metals missed by 0.4 eV per atom on average, and a compound carries its elements' errors in proportion.", "The formation energy is relative to fcc Ag, black As (not its usual form) and orthorhombic S₈.", "r²SCAN puts Cu's and Ag's filled d levels too high, so such a compound's gap is typically 0.6 to 1.1 eV too narrow, and can close."], "caution": "Some of these results are doubtful; see the notes after them.", "values": {"formation_energy_eV_per_atom": -0.117, "energy_above_hull_meV_per_atom": 34, "cohesive_energy_eV_per_atom": 3.03, "band_gap_eV": 0.7, "gap_is_direct": true, "least_direct_gap_eV": 0.7, "density_g_per_cm3": 5.05, "volume_Å3_per_atom": 21.64, "magnetic_order": "none", "dimensions_of_bonding": 3, "is_polar": false, "nearest_neighbours_Å": {"As–S": 2.19, "Ag–S": 2.62}, "neighbours": {"Ag": "4 S at 2.62 Å [AgS₄, with angles of 92 and 158°]", "As": "4 S at 2.19 Å [AsS₄ tetrahedron]", "S": "1 As at 2.19 Å and 3 Ag at 2.62 Å"}, "shortest_distances_of_other_pairs_Å": {"Ag–Ag": 3.51}, "lowest_mixture_of_other_formulas": [{"formula": "Ag3AsS3", "space_group": "C2/c", "share_of_atoms": 0.875, "formation_energy_eV_per_atom": -0.17, "structure_is_from": "the Materials Project"}, {"formula": "S", "share_of_atoms": 0.125}], "energy_above_that_mixture_meV_per_atom": 32}, "measured": ["Measured on Ag3AsS4 (Pmn21): volume 22.33 Å³/atom (diffraction)."], "structure": {"cell": {"a": 7.022}, "sites": [["Ag", "6c", 0.25, 0.5, 0], ["As", "2a", 0, 0, 0], ["S", "8e", 0.18, 0.18, 0.18]], "relaxed_in": "r²SCAN", "before_relaxation": {"source": "a calculated one from the Open Quantum Materials Database", "space_group": "P-43n", "cell": {"a": 7.073}, "sites": [["Ag", "6c", 0.25, 0.5, 0], ["As", "2a", 0, 0, 0], ["S", "8e", 0.1814, 0.1814, 0.1814]]}}, "notes_on_the_results": {"notes": ["With a gap as narrow as this crystal's, r²SCAN can put the wrong valley lowest, as it does in Ge.", "Through its 4 S, Ag shares corners with 8 Ag (Ag–S–Ag 110°) and 4 As. Through its 4 S, As shares corners with 12 Ag.", "The crystal lies 34 meV per atom above another structure of this formula, a measured one (COD 1509825) in space group Pmn2_1. That structure has a formation energy of −0.151 eV per atom and 22.6 Å³ per atom, and is listed with 16 atoms in its primitive cell. On its own mesh of k-points, that structure's gap is 0.8 eV in r²SCAN (a full calculation, which looks between those k-points, may find it up to 1 eV narrower, or closed).", "No moments survive from a start with parallel spins.", "The band gap is direct, at Γ."]}, "run_times": {"relaxation_and_ground_state": ["The learned potential PET-MAD, first guess at the structure, which DFT may not use (16 atoms): 15 s on 4 vCPUs (AMD EPYC).", "r²SCAN single point, 3 runs (16 atoms): from 15 s (32 k-points, spin-polarised) to 17 s (128 k-points) on 4 vCPUs (AMD EPYC), summing to 47 s.", "r²SCAN relaxation (16 atoms, 54 k-points, 5 steps): 21 s on 4 vCPUs (AMD EPYC).", "r²SCAN single point with band energies, 2 runs (16 atoms, 108 k-points, bands at 36 k-points): 17 s each on 16 vCPUs (AMD EPYC).", "r²SCAN single point with band energies (16 atoms, 108 k-points, bands at 6 k-points): 17 s on 4 vCPUs (AMD EPYC).", "Together these used 16 vCPU-minutes."]}}